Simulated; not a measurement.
{"formula": "CaLa4Mg5", "space_group": "P4/mmm", "property": "electric field gradients and quadrupole couplings", "method": {"name": "r²SCAN", "program": "dft", "known_error": "In our tests on 74 crystals, none a known magnet or with a U, 83 quadrupole couplings lay typically 10% from the measured ones, but small ones can be far off, and in four salts with nearly degenerate d orbitals Fe's Mössbauer splittings were mostly 1.6 to 3 times too large."}, "notes": ["The gradients are for atoms at rest. Vzz is the tensor's principal value of largest size. A coupling is the size of eQVzz/h, for the isotope's tabulated quadrupole moment Q (Stone, IAEA, INDC(NDS)-0833, 2021). A site's number counts its element's sites in the structure's order.", "The gradients are those of the magnetic state, whose order, uneven filling of the orbitals or slight distortion can give a site a gradient or an asymmetry that the structure's symmetry forbids. Where it makes a site's atoms differ, the largest is given. An NQR line leaves out the hyperfine field of that order, which would split it."], "caution": "Some of these results are doubtful; see the notes after them.", "structure": {"cell": {"a": 3.989, "c": 19.844}, "sites": [["Ca", "1a", 0, 0, 0], ["La", "2g", 0, 0, 0.2008], ["La", "2g", 0, 0, 0.3987], ["Mg", "1d", 0.5, 0.5, 0.5], ["Mg", "2h", 0.5, 0.5, 0.0998], ["Mg", "2h", 0.5, 0.5, 0.2996]], "relaxed_in": "r²SCAN", "starting_structure": "a calculated one from the Alexandria database"}, "values": {"sites": {"Ca": {"Vzz_1e21_V_per_m2": -0.76, "asymmetry": 0.0, "isotope": "43Ca", "quadrupole_coupling_size_MHz": 0.746, "highest_NQR_line_MHz": 0.16}, "La1": {"Vzz_1e21_V_per_m2": 1.44, "asymmetry": 0.0, "Vzz_axis": "along c", "isotope": "139La", "quadrupole_coupling_size_MHz": 7.16, "highest_NQR_line_MHz": 1.53}, "La2": {"Vzz_1e21_V_per_m2": 0.44, "asymmetry": 0.0, "Vzz_axis": "along c", "isotope": "139La", "quadrupole_coupling_size_MHz": 2.17, "highest_NQR_line_MHz": 0.466}, "Mg1": {"Vzz_1e21_V_per_m2": -0.09, "asymmetry": 0.0, "isotope": "25Mg", "quadrupole_coupling_size_MHz": 0.429, "highest_NQR_line_MHz": 0.129}, "Mg2": {"Vzz_1e21_V_per_m2": -0.04}, "Mg3": {"Vzz_1e21_V_per_m2": 0.12, "asymmetry": 0.0, "isotope": "25Mg", "quadrupole_coupling_size_MHz": 0.587, "highest_NQR_line_MHz": 0.176}}}, "ground_state": {"method": "r²SCAN", "program": "dft", "energy_above_hull_meV_per_atom": 7, "magnetic_order": "ferrimagnetic", "kind_of_order_is_decided_in_this_method": false}, "notes_on_the_results": {"notes": ["At La2, a coarser mesh of k-points changes the gradient by 5%.", "At Ca, Mg1, Mg2 and Mg3, a coarser mesh of k-points may change the gradient by up to a quarter, or by 0.04 × 10²¹ V/m² where it is small.", "At Mg2 the asymmetry comes out as 0.00, and 25Mg's coupling and highest NQR line as 0.184 and 0.055 MHz. Only Vzz is given as a value, and it shows only that the gradient is near zero, since in a metal so small a one may be mostly the k-mesh's noise.", "The remaining notes are on the crystal's structure and ground state.", "The magnetic order is undecided, since the lowest states are too close to rank with confidence. DFT often gives a metal weak moments that the real one lacks, so this one's may not be real."]}, "run_times": {"this_property": ["r²SCAN single point with electric field gradients, 2 runs (10 atoms, spin-polarised): 48 s (576 k-points) and 97 s (1,350 k-points) on 16 vCPUs (AMD EPYC)."]}}